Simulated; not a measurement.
{"formula": "Ra3Nb2VO9", "space_group": "P-3m1", "property": "band gap", "method": {"name": "HSE06, without phonons or spin–orbit coupling, but for the values that name the coupling", "program": "dft", "known_error": "In our tests on seven magnetic oxides of Ti or V, HSE06's gap was 0.9 to 2.2 eV wider than the measured one."}, "notes": ["Whether the gap is direct is judged in the zone of the magnetic cell, which is twice as large as the crystal's primitive cell and folds its bands.", "HSE06 can hold up moments and open a false gap in a compound that is really a metal, as many with one d electron or a mixed valence are.", "That is with the moments along c, and is only an estimate, since a magnet's band edges may be other states in the two methods.", "The remaining notes are on the crystal's structure and ground state.", "Nearly all the compounds of Ra from which the hull is built are copies of like elements' compounds, so a missing competing phase is likelier than usual.", "r²SCAN+U can choose the wrong magnetic order, or give one to a crystal that really has none."], "caution": "The crystal's structure or ground state is in some doubt; see the notes after the results.", "values": {"band_gap_eV": 1.74, "gap_type": "indirect", "least_direct_gap_eV": 1.92, "band_gap_with_spin_orbit_eV": 1.74, "sizes_of_the_largest_moments_within_atomic_spheres_μB": {"V": 2.16}}, "structure": {"cell": {"a": 5.86, "c": 7.191}, "sites": [["Ra", "1a", 0, 0, 0], ["Ra", "2d", "1/3", "2/3", 0.3341], ["Nb", "2d", "1/3", "2/3", 0.8235], ["V", "1b", 0, 0, 0.5], ["O", "3e", 0.5, 0, 0], ["O", "6i", 0.173, 0.827, 0.6756]], "relaxed_in": "r²SCAN+U (U = 1 eV on V)", "starting_structure": "a guess, made by putting other elements into another crystal's structure, with its cell estimated from like compounds, by learned potentials and a fit to DFT's volumes"}, "ground_state": {"method": "r²SCAN+U", "program": "dft", "energy_above_hull_meV_per_atom": 0, "band_gap_eV": 1.12, "band_gap_with_spin_orbit_eV": 1.12, "magnetic_order": "antiferromagnetic"}, "notes_on_the_results": {"notes": ["Spin–orbit coupling doesn't change the gap in r²SCAN+U on this structure, and so is taken not to change HSE06's.", "The remaining notes are on the crystal's structure and ground state.", "A non-collinear magnetic order, of which none was calculated, is likely to be lower."]}, "run_times": {"this_property": ["HSE06 single point with band energies (30 atoms, 12 k-points, bands at 3 k-points, spin-polarised): 85 s on 32 vCPUs (Intel Xeon)."]}}